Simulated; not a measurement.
{"formula": "PbMgF6", "space_group": "R-3", "property": "lattice thermal conductivity", "of": {"temperature_K": 600}, "method": {"name": "the phonons' Boltzmann equation with three-phonon, four-phonon and isotope scattering, and wave-like tunnelling between branches, on forces from r²SCAN", "program": "The DFT code, phono3py 4.13 and FourPhonon 1.3, with our own scripts for the force constants", "known_error": "In our test of r²SCAN near 300 K on 7 crystals with such strongly damped phonons, it was typically a factor of 1.4 from the measured value, and mostly too low."}, "notes": ["The conductivity is a mean over directions, for the perfect lattice as it is at 0 K, whether or not that survives to this temperature.", "The force constants were fitted to the forces in 170 randomly displaced supercells, with Born charges found by perturbation theory with r²SCAN.", "The strongest bonds set the cubic forces' share, which says little of a loosely held atom.", "The carriers' medians are weighted by the heat that each mode carries, and that of the free path needn't be the product of the other two. These medians follow whichever modes still carry the heat, so more scattering can raise them.", "Branches are counted from the lowest at each wavevector.", "The phonons' mesh has 1,089 wavevectors, and a listed mode's share of the heat is that of all its equivalent wavevectors together. The modes nearest Γ also stand for the longer waves that the mesh misses, so their shares, and those of the lowest frequencies, depend on the mesh. The four-phonon rates are sampled at random, so the lifetime and share of a mode that is scattered mostly that way can be far off.", "Tunnelling between branches is in the conductivity, and is left out of the shares of the heat and of the medians.", "The grains' walls are taken to scatter every phonon. The values by axis within one grain have the bulk crystal's tunnelling.", "Wavevectors q are in the reciprocal axes of the conventional cell.", "The vibrations are calculated without spin–orbit coupling, which can shift them with such heavy atoms.", "The remaining notes are on the crystal's structure and ground state.", "The gap of a halide in r²SCAN is typically 25 to 35% too narrow, by our tests."], "caution": "Some of these results are doubtful; see the notes after them.", "values": {"conductivity_W_per_m_K": 2.4, "conductivity_by_axis_W_per_m_K": {"a": 2.2, "b": 2.2, "c": 3.0}, "isotopically_pure_conductivity_W_per_m_K": 2.4, "conductivity_in_100_nm_grains_W_per_m_K": 2.1, "conductivity_by_axis_within_one_100_nm_grain_W_per_m_K": {"a": 1.9, "b": 1.9, "c": 2.5}, "frequency_below_which_heat_is_carried_in_100_nm_grains_cm-1": {"50%": 52, "90%": 169}, "percent_of_heat_by_the_lowest_three_branches_in_100_nm_grains": 86, "lattice_thermal_diffusivity_mm2_per_s": 0.84, "isochoric_heat_capacity_MJ_per_m3_K": 2.88, "heat_carriers": {"median_free_path_nm": 9.1, "median_speed_km_per_s": 2.5, "median_lifetime_ps": 3.6, "percent_of_heat_capacity_that_carries_half_the_heat": 1.6}, "frequency_below_which_heat_is_carried_cm-1": {"50%": 48, "90%": 147}, "percent_of_heat_by_frequency_cm-1": {"0 to 25": 21, "25 to 50": 31, "50 to 75": 27, "75 to 100": 9, "100 to 125": 1, "125 to 150": 2, "150 to 175": 2, "175 to 200": 1, "200 to 225": 1, "225 to 250": 1, "over 250": 4}, "percent_of_heat_by_branch": {"1": 33, "2": 34, "3": 21, "4": 0, "5": 0, "6": 1, "7 to 24": 11}, "modes_that_carry_the_most_heat": [{"branch": 2, "at": "q = (1/11, 0, 0)", "equivalent_wavevectors": 6, "frequency_cm-1": 16, "speed_km_per_s": 3.4, "lifetime_ps": 25, "percent_of_heat": 5.0}, {"branch": 1, "at": "q = (1/11, 0, 0)", "equivalent_wavevectors": 6, "frequency_cm-1": 15, "speed_km_per_s": 3.2, "lifetime_ps": 24, "percent_of_heat": 4.2}, {"branch": 2, "at": "q = (0, 1/11, 1/3)", "equivalent_wavevectors": 6, "frequency_cm-1": 21, "speed_km_per_s": 2.9, "lifetime_ps": 20, "percent_of_heat": 2.8}, {"branch": 3, "at": "q = (1/11, 0, 0)", "equivalent_wavevectors": 6, "frequency_cm-1": 24, "speed_km_per_s": 4.2, "lifetime_ps": 9.4, "percent_of_heat": 2.7}, {"branch": 1, "at": "q = (0, 1/11, 1/3)", "equivalent_wavevectors": 6, "frequency_cm-1": 19, "speed_km_per_s": 2.2, "lifetime_ps": 19, "percent_of_heat": 1.5}, {"branch": 3, "at": "q = (1/11, 0, 1/3)", "equivalent_wavevectors": 6, "frequency_cm-1": 38, "speed_km_per_s": 3.7, "lifetime_ps": 6.4, "percent_of_heat": 1.5}, {"branch": 3, "at": "q = (0, 0, 1/3)", "equivalent_wavevectors": 2, "frequency_cm-1": 30, "speed_km_per_s": 3.7, "lifetime_ps": 13, "percent_of_heat": 1.4}, {"branch": 2, "at": "q = (2/11, −1/11, 1/3)", "equivalent_wavevectors": 6, "frequency_cm-1": 33, "speed_km_per_s": 3.5, "lifetime_ps": 8.0, "percent_of_heat": 1.3}], "heat_capacity_weighted_anharmonic_linewidth_percent_of_frequency": 7.6, "cubic_forces_at_classical_thermal_displacements_percent_of_harmonic": 29, "four_phonon_percent_of_heat_carrying_phonons_scattering": 19, "tunnelling_percent_of_conductivity": 17}, "structure": {"cell": {"a": 5.185, "c": 14.162}, "sites": [["Pb", "3a", 0, 0, 0], ["Mg", "3b", 0, 0, 0.5], ["F", "18f", 0.0093, 0.3714, 0.2482]], "relaxed_in": "r²SCAN", "starting_structure": "a measured one from the Crystallography Open Database"}, "ground_state": {"method": "r²SCAN", "program": "dft", "energy_above_hull_meV_per_atom": 0, "magnetic_order": "none"}, "notes_on_the_results": {"notes": ["The conductivity would be 20% higher without four-phonon scattering, and 1% lower in the relaxation-time approximation.", "Our own correction for the longest sound waves, which phono3py's mesh samples poorly, gives 8% of the conductivity.", "Tunnelling isn't calculated again for the mean values without four-phonon scattering, with one isotope of each element and in grains, but is held at 0.42 W/(m K).", "By the fitted force constants, the lowest optical mode at Γ is 123 cm⁻¹, with 100% of its kinetic energy on F; and the lowest mode of the waves that double the cell, at q = (0, 1/2, 1), is 48 cm⁻¹, with 70% of its kinetic energy on Pb and 23% on F.", "At 600 K its phonons are strongly damped. Heat then also shifts their frequencies, which is left out, and can change the value by a third or more.", "A separate calculation of its harmonic spectrum, by frozen waves, found no imaginary mode at its own wavevectors.", "The remaining notes are on the crystal's structure and ground state.", "Learned potentials relaxed some other structures of this formula and put them higher, and DFT didn't calculate them, so one may still be lower."]}, "run_times": {"this_property": ["Drawing of randomly displaced supercells: 2 s on 4 vCPUs (AMD EPYC).", "r²SCAN single point, 174 runs: from 6 s (24 atoms, 12 k-points) to 28 s (40 atoms, 12 k-points) on 4 vCPUs (AMD EPYC), summing to 44 min.", "r²SCAN DFPT permittivity and Born charges with their ground state (8 atoms, 98 k-points, further k-points of its own for the field's response): 8 s on 16 vCPUs (AMD EPYC).", "phono3py and FourPhonon, phonon Boltzmann transport with three-phonon scattering and randomly sampled four-phonon processes, after a fit of force constants to given forces (8 atoms, 1,089 three-phonon q-points): 3.5 min on 16 vCPUs (AMD EPYC).", "Together these used 3.9 vCPU-hours."]}}